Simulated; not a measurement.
{"property": "migration barrier of a dopant or an impurity", "host": "Al2O3", "host_structure": "corundum", "guest": "As", "defect": "interstitial As", "charge": -1, "unpaired_electrons": 0, "choice_of_charge": "A rough first look in r²SCAN tried the charges +5, +3, +1 and −1. This one was taken as the lowest of those over part of the gap. It needn't be the stable one at a given Fermi level.", "definition": "The highest point of the lowest path that was found on which the guest can travel without end in at least one direction, counted from the defect's lowest form (a form is a relaxed local minimum), at a fixed charge and spin. As for diffusion in equilibrium, the path needn't pass through that form, though a guest that starts there has to get out of it first. The guest may take a host atom's site while that atom stays beside it (within 3.3 Å for the lowest form, unless the path has a lower one, and about 4.7 Å on the way, or 0.3 Å more in the larger cell). It leaves out the energy to form the defect, and any trapping at others.", "method": "Plane-wave PAW DFT in our DFT code, on the host's r²SCAN lattice, with the supercell fixed and all atoms free. Forms were relaxed from many starts and joined by climbing-image elastic bands, in r²SCAN at 420 eV, in 80 sites with one mean-value k-point. The search then went on from its low forms and hops in 270 sites with the Γ point. In all it took 127 relaxations and 89 bands in r²SCAN. r²SCAN's barrier is from single points on the deciding structures, at 520 eV with one mean-value k-point. HSE06's adds to each of those the change from r²SCAN to HSE06 in the 80-site cell, where both relaxed the forms and the bands. HSE06 had no search of its own. The barrier has no spin polarisation. Single points at 420 eV, with the searches' k-points, then tested the lowest form and the highest saddle against r²SCAN's triplet and, if that lay under 2.5 eV above, against a start with opposite spins. Warnings about magnetism can come from those. A charged cell has a uniform background, and no correction, which would nearly cancel in a barrier. There is no zero-point, thermal, spin–orbit or added dispersion term.", "known_errors": "Against measured barriers of interstitials, r²SCAN missed 13 in covalent semiconductors, mostly silicon, by 0.11 eV on average (at worst 0.75 too low); 5 of H, Li and He in TiO₂, SnO₂ and In₂O₃ by 0.42 eV on average (at worst 1.15 too low); and 10 loosely measured ones, most in nitrides, by 0.43 eV on average (at worst 1.15 too low). HSE06 did about as well. None was of a halogen or in HfO₂, ZrO₂ or Al₂O₃, and a measured barrier can include trapping or be along a harder direction. The search can miss a lower form or path. A second one, with other random starts and twice the effort, moved 3 of 97 barriers by over 0.1 eV. VASP, on the same structures, came within 0.02 eV of 18 r²SCAN barriers of closed-shell defects in hosts with a gap, on average, and 0.11 at worst.", "migration_barrier_eV": {"r2SCAN": 1.33, "HSE06": 1.23}, "r2SCAN_barrier_is_for_travel": "in all three dimensions", "directions": {"about": "These are r²SCAN's as relaxed, and those by extent count from form A. Directions and planes are in the conventional cell, and stand for their equivalents, which together may span more dimensions than one path does. All but the lowest had a lighter search, and so are upper bounds.", "r2SCAN_barriers_by_extent_of_travel_eV": {"in all three dimensions": 1.33}, "if_it_never_rests_on_a_host_site": {"r2SCAN_barrier_eV": 0.79, "from_a_form_whose_r2SCAN_energy_is_eV": 1.13, "which_is": "As between the sites. Nearest to the guest are 2 O at 1.97 to 2.07 Å, 3 Al at 2.13 to 2.40 Å and 1 O at 2.45 Å."}}, "path": {"about": "Structures and energies here are r²SCAN's as relaxed, before the final single points, and energies count from form A. A letter stands for all of a form's copies by symmetry, and a hop may be taken either way. Up to five of the lowest forms are listed, with those on the path. Other atoms than those named may lie well off their sites.", "forms": {"A": {"r2SCAN_energy_eV": 0.0, "is": "As on a site of O, with a displaced O atom 1.8 Å from it. Nearest to the guest are 1 O at 1.79 Å and 1 Al at 2.15 Å."}, "B": {"r2SCAN_energy_eV": 1.13, "is": "As between the sites. Nearest to the guest are 2 O at 1.97 to 2.07 Å, 3 Al at 2.13 to 2.40 Å and 1 O at 2.45 Å."}, "C": {"r2SCAN_energy_eV": 1.21, "is": "As 1.0 Å from a site of O, with a displaced O atom 1.8 Å from it. Nearest to the guest are 1 O at 1.81 Å and 2 Al at 2.15 to 2.18 Å."}, "D": {"r2SCAN_energy_eV": 1.25, "is": "As between the sites. Nearest to the guest are 2 O at 1.95 to 1.96 Å, 2 Al at 2.17 Å and 2 Al at 2.40 to 2.41 Å."}, "E": {"r2SCAN_energy_eV": 1.28, "is": "As on a site of O, with a displaced O atom 1.8 Å from it. Nearest to the guest are 1 O at 1.76 Å and 2 Al at 2.17 to 2.18 Å."}}, "hops": [{"hop": 1, "between": ["A", "D"], "largest_moves": "As by 1.4 Å and O by 1.1 Å", "r2SCAN_energies_along_it_eV": [0.0, 0.33, 0.87, 1.33, 1.29, 1.25], "is_the_highest": true}, {"hop": 2, "between": ["A", "A"], "largest_moves": "As by 2.5 Å, O by 1.7 Å and O by 1.6 Å", "r2SCAN_energies_along_it_eV": [0.0, 0.23, 0.4, 0.77, 0.9, 1.09, 0.62, 0.28, 0.0]}], "a_sequence_of_hops_that_repeats": [1, 1, 2], "at_the_highest_saddle": "Nearest to the guest are 1 O at 1.86 Å, 1 O at 2.10 Å and 3 Al at 2.16 to 2.23 Å."}, "r2SCAN_as_relaxed_by_sites_in_the_supercell_eV": {"80": 1.48, "270": 1.33, "80, for the larger cell's form and saddle": 1.46}, "structures": {"about": "The cells are the host's r²SCAN ones. The atoms are those within 4.5 Å of the guest, in Å from it, as r²SCAN relaxed them. The saddle needn't lie beside the lowest form.", "space_group": "R-3c (167)", "conventional_cell_ang": [[4.759, 0.0, 0.0], [-2.379, 4.121, 0.0], [0.0, 0.0, 12.995]], "supercell_ang": [[-7.138, -12.364, 0.0], [-7.138, 12.364, 0.0], [0.0, -8.242, -12.995]], "lowest_form": ["As 0.00 0.00 0.00", "O 0.62 -1.40 -0.94", "Al 1.05 1.56 -1.04", "Al -1.72 -0.34 1.42", "Al 1.00 -1.88 0.74", "Al -1.74 0.01 -1.50", "O -0.92 1.31 2.11", "O -2.47 1.19 -0.09", "O 1.61 -0.30 2.28", "O -0.73 1.33 -2.37", "O 0.04 2.83 -0.09", "O 2.59 1.20 -0.09", "O -2.45 -1.47 0.02", "O 1.64 0.19 -2.34", "O -0.75 -1.61 2.28", "O -1.14 -1.57 -2.35", "O 2.68 -1.47 0.09", "Al -1.64 2.58 0.76", "Al 0.71 -1.44 -2.78", "O -0.07 -3.26 0.12", "Al 0.76 1.19 2.96", "Al -1.66 -2.87 -0.87", "Al 3.18 -0.14 1.34", "Al 3.21 -0.12 -1.36", "O 1.68 2.59 2.11", "Al 0.73 -1.54 3.46", "O 1.51 2.70 -2.29", "Al 0.72 1.26 -3.62", "O 1.50 -2.88 2.17", "O -3.34 -0.28 2.17", "O -3.37 0.00 -2.24", "O 1.72 -2.97 -2.23", "Al 3.18 2.64 0.83", "Al 0.75 3.98 1.27", "O 0.01 -0.04 4.31", "Al -4.08 1.26 -0.89", "O 0.00 -0.24 -4.38", "Al 0.72 4.12 -1.38", "Al -1.66 2.66 -3.10", "Al 3.20 -2.92 -0.90", "Al -4.07 -1.55 0.81", "O -0.90 3.85 2.11"], "highest_saddle": ["As 0.00 0.00 0.00", "O -1.62 -0.83 -0.39", "O 1.87 0.89 0.31", "Al -0.05 0.90 1.96", "Al 0.02 0.82 -2.02", "Al -0.02 -2.09 -0.77", "O -0.91 2.37 0.26", "O 0.80 -0.72 -2.42", "Al 2.45 -0.61 0.99", "O 0.99 -0.55 2.49", "O 1.81 -2.17 0.13", "Al -2.59 -0.63 0.98", "O -1.72 0.96 -2.20", "O -1.75 0.73 2.43", "O 0.99 2.26 -2.14", "Al -2.36 2.21 -0.66", "Al 2.43 2.19 -0.70", "O -1.66 -1.81 2.29", "O -1.43 -2.13 -2.26", "O 0.77 2.37 2.40", "O -3.39 0.87 0.17", "O -0.95 -3.38 0.11", "Al 0.00 -1.95 3.15", "Al 0.00 3.62 0.97", "Al -2.39 -0.65 -2.84", "O 3.14 0.91 -2.09", "Al 2.48 -0.59 -2.97", "O 0.78 -3.24 -2.06", "O -3.31 -2.22 0.23", "Al 0.04 -1.98 -3.49", "O 1.66 3.68 0.12", "O 3.21 0.68 2.41", "O 4.10 -0.48 0.14", "O 0.74 -3.42 2.29", "Al -2.40 -3.33 -1.21", "Al 2.43 -3.33 -1.20", "O 3.14 -1.85 2.31", "Al -2.39 -3.33 1.45", "Al 2.41 -3.34 1.44", "O -1.65 3.47 -2.08", "O 3.34 -1.95 -2.07", "O -0.92 -0.56 -4.27", "Al -2.40 -0.55 3.65", "Al 2.42 -0.57 3.68"]}, "warnings_in_any_run_including_those_set_aside": {"cutoff_below_recommended": "The cutoff of 420 eV is below the recommended 500 eV.", "neb_end_point": "The last end point is at least 0.697 eV higher than another geometry on the same side of the energy maximum, so the barrier from this end point is underestimated."}, "run_times": ["a first look at one charge, with several r²SCAN relaxations side by side, in our DFT code (81 atoms): 121 s on 16 vCPUs (AMD EPYC).", "a stretch of the search, which is many r²SCAN relaxations and elastic bands, in our DFT code, 2 runs (81 to 271 atoms): 3,239 to 5,710 s each on 16 vCPUs (AMD EPYC).", "r²SCAN single point, in our DFT code, 2 runs (81 atoms): 10 s each on 16 vCPUs (AMD EPYC).", "r²SCAN single point, at the higher cutoff and on the finer mesh, in our DFT code, 2 runs (271 atoms): 43 to 44 s each on 16 vCPUs (AMD EPYC).", "relaxations in r²SCAN and then in HSE06, in our DFT code (81 atoms): 46 s on 16 vCPUs (AMD EPYC).", "elastic bands in r²SCAN and then in HSE06, with their ends' relaxations, in our DFT code (81 atoms): 182 s on 16 vCPUs (AMD EPYC).", "HSE06 single point, in our DFT code (81 atoms): 25 s on 16 vCPUs (AMD EPYC).", "r²SCAN single points that test a closed shell against spin-polarised states, in our DFT code, 3 runs (81 to 271 atoms): 34 to 97 s each on 16 vCPUs (AMD EPYC)."]}